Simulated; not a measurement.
{"formula": "BaAu2Si2", "space_group": "I4/mmm", "property": "Mössbauer parameters", "of": {"nucleus": "197Au"}, "method": {"name": "r²SCAN", "program": "dft", "known_error": "Those of linear gold(I) were 11 to 38% too small, and those of square-planar gold(III) up to 1.9 mm/s off, most of all where the measured one is near zero."}, "notes": ["Spin–orbit coupling is left out, which can move the gradients at and beside Au. In our tests it moved some heavy elements' by next to nothing, and Bi's in Bi₂Se₃ by over half.", "The line was fitted to shifts from −1.47 to +2.45 mm/s, so one outside that range may be further off."], "values": {"sites": {"Au": {"isomer_shift_mm_per_s": null, "quadrupole_splitting_mm_per_s": -0.31, "Vzz_1e21_V_per_m2": -2.94, "asymmetry": 0, "Vzz_axis": "along c"}}}, "structure": {"cell": {"a": 4.571, "c": 10.194}, "sites": [["Ba", "2a", 0, 0, 0], ["Au", "4d", 0, 0.5, 0.25], ["Si", "4e", 0, 0, 0.3789]], "relaxed_in": "r²SCAN", "starting_structure": "a calculated one, made by putting other elements into a structure from the Materials Project or the Crystallography Open Database and relaxing it with the learned potential PET-OMat"}, "ground_state": {"method": "r²SCAN", "program": "dft", "energy_above_hull_meV_per_atom": 59, "magnetic_order": "none"}, "notes_on_the_results": {"notes": ["The parameters are for atoms at rest. Velocities are for the γ ray of 77.3 keV. The splitting has the sign of eQVzz, for the ground level's tabulated quadrupole moment Q of +547 mb (Stone, IAEA, INDC(NDS)-0833, 2021).", "At Au the isomer shift comes out as +2.69 mm/s.", "By Löwdin's projections in the DFT code, Au's d orbitals hold 9.60 electrons, and dxy + dx²−y² − (dxz + dyz)/2 − dz² is +0.01, with z along the axis of Vzz. These counts move charge from anions to cations, so they compare only between sites with like neighbours, and to about 0.03 electron. A positive imbalance makes Vzz more positive, but uneven p orbitals, which aren't counted, often outweigh it.", "The isomer shift is against a source in Pt, from the density at the nucleus by a straight line that is fitted to the measured shifts of 12 sites. It misses those by nearly a fifth of their range, so the shift isn't given as a value."]}, "run_times": {"this_property": ["r²SCAN single point with electric field gradients (5 atoms, 3,888 k-points): 19 s on 4 vCPUs (Intel Xeon).", "r²SCAN single point with electric field gradients on a coarser k-mesh as a check (5 atoms, 2,025 k-points): 18 s on 4 vCPUs (Intel Xeon).", "r²SCAN single point (5 atoms, 864 k-points): 14 s on 4 vCPUs (Intel Xeon).", "Together these used 3.4 vCPU-minutes."]}}